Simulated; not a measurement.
{"formula": "TlMnCl3", "space_group": "Pm-3m", "property": "relaxed structure and ground state", "method": {"name": "r²SCAN0", "program": "dft", "in_general": "The crystal is relaxed with density functional theory in a plane-wave PAW code, using r²SCAN0, a hybrid of r²SCAN with a quarter of exact exchange, with spin. DFT starts from a learned potential's guess (PET-MAD or PET-OMat) where that lies near the starting structure, and from the starting structure too where the guess goes far. A few collinear magnetic orders are tried wherever a moment survives, and the relaxation keeps the starting symmetry unless such an order lowers it. All this is at 0 K, for perfectly ordered crystals, without zero-point energy, spin–orbit coupling, a Hubbard U or long-range dispersion forces. Here r²SCAN relaxes each crystal first and searches its magnetic orders. r²SCAN0 then relaxes it again on a coarser k-mesh, and its energy is corrected to the usual mesh by the change that r²SCAN shows between the two. In HSE06, where we tested it, that leaves an error of about 2 meV per atom in an insulator, and up to 20 in a metal. Where both functionals give a crystal no moments and a gap of over 0.15 eV, and r²SCAN shows that the coarser mesh displaces its structure, that is corrected in the same way.", "caveats": ["Spin–orbit coupling, which is left out, may narrow this gap. In our tests on 202 insulators with thallium, pooled over methods from PBE and r²SCAN to hybrids and G₀W₀, it took 0.15 eV off the gap in the median, and up to 1.0."]}, "values": {"volume_Å3_per_atom": 25.37, "density_g_per_cm3": 4.79, "formation_energy_eV_per_atom": -1.608, "band_gap_eV": 6.08, "least_direct_gap_eV": 6.26, "magnetic_order": "antiferromagnetic", "net_spin_moment_μB_per_formula_unit": 0.0, "largest_atomic_spin_moment_μB": 4.5}, "structure": {"cell": {"a": 5.025}, "sites": [["Tl", "1a", 0, 0, 0], ["Mn", "1b", 0.5, 0.5, 0.5], ["Cl", "3c", 0, 0.5, 0.5]], "relaxed_in": "r²SCAN0", "starting_structure": "a calculated one from the Materials Project", "before_relaxation": {"space_group": "Pm-3m", "cell": {"a": 5.069}, "sites": [["Tl", "1a", 0, 0, 0], ["Mn", "1b", 0.5, 0.5, 0.5], ["Cl", "3c", 0, 0.5, 0.5]]}}, "notes_on_the_results": {"notes": ["Relaxed TlMnCl₃: space group Pm-3m, 5 atoms in the primitive cell, 25.37 Å³ per atom, 4.79 g/cm³", "Neighbours: Tl has 12 Cl at 3.55 Å [TlCl₁₂ cuboctahedron]. Mn has 6 Cl at 2.51 Å [MnCl₆ octahedron]. Cl has 2 Mn at 2.51 Å (180° apart) and 4 Tl at 3.55 Å.", "Formation energy: −1.608 eV per atom, from hcp Tl (space group P6_3/mmc), antiferromagnetic δ-Mn (space group Im-3m, not its usual form) and Cl₂ molecules.", "Magnetism: antiferromagnetic, with no net moment. Spins are opposed in all of the Mn–Mn pairs at 5.02 Å and in none at 7.11 Å. The spins form alternating (111) layers, 2.9 Å apart. The pairs that Cl bridges at over 140° are Mn–Cl–Mn at 5.02 Å (180°), all opposed. The moments within atomic spheres, whose radii are about 0.4 of each atom's shortest bond and so grow with it, are Mn ±4.50 μB. r²SCAN searched the magnetic orders from four collinear starts, and its best with opposed spins was then relaxed in r²SCAN0, as were parallel spins. In r²SCAN0 it lies 39 meV per Mn below them. In r²SCAN itself, the best order with opposed spins lies 74 meV per Mn below parallel spins.", "r²SCAN had relaxed the crystal to 25.05 Å³ per atom.", "Band gap (r²SCAN0): 6.08 eV, indirect. The least direct gap is 6.26 eV. That is in the zone of the magnetic cell, which is twice as large as the crystal's primitive cell and folds its bands. Spin–orbit coupling, which is left out, may narrow this gap. In our tests on 202 insulators with thallium, pooled over methods from PBE and r²SCAN to hybrids and G₀W₀, it took 0.15 eV off the gap in the median, and up to 1.0. On this structure r²SCAN's gap is 3.71 eV, and direct."]}, "run_times": {"this_calculation": ["The learned potential PET-OMat, first guess at the structure, which DFT may not use (5 atoms): 7 s on 4 vCPUs (AMD EPYC).", "r²SCAN single point, 10 runs (spin-polarised): from 3 s (5 atoms, 5×5×5 k-mesh) to 8 s (10 atoms, 6×6×6 k-mesh) on 4 vCPUs (AMD EPYC), summing to 48 s.", "r²SCAN relaxation, 3 runs (spin-polarised): from 5 s (5 atoms, 500 k-points, 2 steps) to 8 s (10 atoms, 4×4×4 k-mesh, 4 steps) on 4 vCPUs (AMD EPYC), summing to 19 s.", "r²SCAN relaxation (10 atoms, 6×6×6 k-mesh, spin-polarised, 2 steps): 4 s on 16 vCPUs (AMD EPYC).", "r²SCAN0 single point, 2 runs (spin-polarised): 10 s (5 atoms, 32 k-points) and 14 s (10 atoms, 16 k-points) on 16 vCPUs (Intel Xeon).", "PBEsol+U single point, 2 runs (spin-polarised): 3 s (5 atoms, 3×3×3 k-mesh) and 4 s (10 atoms, 2×2×2 k-mesh) on 4 vCPUs (AMD EPYC).", "r²SCAN0 single point, 2 runs (spin-polarised): 24 s (10 atoms, 16 k-points) and 28 s (5 atoms, 32 k-points) on 16 vCPUs.", "r²SCAN0 relaxation, 2 runs (spin-polarised, 4 steps): 12 s (5 atoms, 32 k-points) and 30 s (10 atoms, 16 k-points) on 16 vCPUs (AMD EPYC).", "r²SCAN single point with band energies, 2 runs (10 atoms, 6×6×6 k-mesh, spin-polarised): 8 s (bands at 20 k-points) and 8 s (bands at 3 k-points) on 4 vCPUs (AMD EPYC).", "r²SCAN0 single point with band energies (10 atoms, 3×3×3 k-mesh, bands at 2 k-points, spin-polarised): 20 s on 16 vCPUs (AMD EPYC).", "Together these used 44 vCPU-minutes."]}}